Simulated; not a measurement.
{"title": "Diffusion of O through ZrC, as an interstitial", "series": ["Light impurities in ZrC, between the sites", "O in conducting carbides, between the sites"], "method": "Plane-wave PAW DFT in VASP 6.6.1, in a neutral periodic cell of the ideal crystal, of fixed size, with no spin–orbit coupling. The supercells have no spin, though PBEsol tested the guest's main structures for a moment. The learned potentials PET-OMat-S 1.0 and PET-MAD-S 1.6 proposed structures and shaped the optimiser's steps, and give none of the values. r²SCAN relaxed them with quicker settings: a coarse 2×2×2 k-mesh, a smearing of 0.2 eV, a cutoff of 400 eV, and softer PAW datasets, some with fewer semicore shells. Those also gave the guest's force constants, by central differences with the host held still. Its final energies are single points at 500 eV, with the recommended or harder datasets, on a 5×5×5 mesh in the coarse mesh's density (Harris's energy), extrapolated from a smearing of 0.1 eV to none. For those each structure was given any symmetry that it had within 0.1 Å, and stretched to those datasets' lattice, which was relaxed at 800 eV. r²SCAN+rVV10, PBEsol and RPBE gave single points at those structures on the coarse mesh, stretched to each one's own lattice (for r²SCAN+rVV10 only to first order, by the pressure), and take r²SCAN's correction for the mesh and its force constants. Each relaxed its own gases and elements.", "search": "Between them the potentials found 29 forms and tried 186 paths. r²SCAN's runs on those that could matter numbered 29 for single points, 2 for relaxations and 4 for searches for saddles. Each new saddle that converged was followed down to its ends. Twenty random cases were searched again, harder and from another seed but with the same potentials. They gave no path that was over 0.02 eV (1%) lower. The guest may push out a host atom that stays near, but the crystal has no other defect. In a real film, grain boundaries are often much faster than the lattice.", "definitions": "A migration barrier is the highest saddle of the lowest path found on which the guest can travel without end in those directions, over its lowest form. Directions are on the conventional cell's three axes. The diffusivity is a lone interstitial's, from harmonic transition-state theory for each hop found, summed over the crystal's network of them. It counts only the guest's own vibrations, and leaves out the host's, tunnelling, recrossing, expansion, melting and changes of phase. The theory fails where a barrier is under a few kT, and an error of 0.1 eV is 0.75 decades at 400 °C. The activation energy and D₀ are those of the tangent to ln D against 1/kT. The permeability is the interstitials' steady flux times a film's thickness, with 1 bar of each named gas on one side and no guest on the other. It assumes a dilute solution, surfaces in equilibrium with the gases, and that no compound of the guest forms, so under a reactive gas it's only a coefficient, to be scaled down to the guest's real activity. A relaxation volume is the defect's swelling of the crystal at a fixed shape: the rise in the cell's pressure times its volume, over the bulk modulus for an even scaling of the perfect crystal. A free crystal's can differ much where the crystal is anisotropic or its atoms shift under pressure, and a small one even in sign. The strain energy is roughly what the even swelling would release, and hasn't been taken off.", "known_errors": "The main method was set against measurements of B, C, N or O in compounds: 1 of its activation energies was off by 8% (0.17 eV too high). That had too few cases for a verdict. Any other quantity here is unchecked. In tests, a still finer mesh moved barriers by up to 0.04 eV (3%) in eight cases, harder datasets at 600 eV by up to 0.01 eV (1%) in six, and a self-consistent density by as much in five. The fine mesh's own correction can be 0.2 eV (about 10%), so the path that the coarse one chose may not be quite the lowest. The cell's size wasn't tested. Relaxation volumes come from the coarse mesh, and were up to 12% off for five interstitials, and probably about 20% for copper's vacancy, though one doubtful test gave 50%. A hop that seemed to lie well under the highest had only one single point, which can miss its top.", "host": {"name": "ZrC", "structure": "rock salt", "space_group": "Fm-3m (225)", "r²SCAN lattice constants, Å": [4.712, 4.712, 4.712], "r²SCAN bulk modulus, under a uniform stretch with no relaxation, GPa": 230, "supercell": "128 sites, about 13 Å or more from their images", "formation energy, eV per atom": {"r²SCAN": -1.06, "r²SCAN+rVV10": -1.07, "PBEsol": -0.93, "RPBE": -0.92}, "r²SCAN mean Bader charges, e": {"Zr": 1.97, "C": -1.97}}, "traps": "In r²SCAN, the C vacancy binds this guest by 4.51 eV. In r²SCAN, the Zr vacancy binds this guest by 4.42 eV. That vacancy isn't a plain one: when alone a host atom leaves its site, and with the guest a host atom leaves its site. With vacancies in equilibrium, r²SCAN has at most about 10^-24 of the guests as interstitials at 400 °C. So a measured diffusivity would be that much lower, unless the guest moves faster with vacancies, which wasn't calculated. Such traps lower the effective diffusivity, but not the steady permeation by interstitials.", "values": {"migration barrier in all three dimensions, eV": {"static": {"r²SCAN": 2.71, "r²SCAN+rVV10": 2.65, "PBEsol": 2.44, "RPBE": 2.56}, "with zero-point energies": {"r²SCAN": 2.72, "r²SCAN+rVV10": 2.66, "PBEsol": 2.45, "RPBE": 2.57}}, "agreement": "r²SCAN, r²SCAN+rVV10, PBEsol and RPBE put the lowest static barrier from 2.44 to 2.71 eV, a spread of 10% of r²SCAN's value.", "diffusivity": {"log₁₀ D, with D in m²/s": {"100 °C": {"r²SCAN": -44.5, "r²SCAN+rVV10": -43.6, "PBEsol": -40.8, "RPBE": -42.5}, "400 °C": {"r²SCAN": -28.1, "r²SCAN+rVV10": -27.6, "PBEsol": -26.1, "RPBE": -27.0}, "800 °C": {"r²SCAN": -20.6, "r²SCAN+rVV10": -20.2, "PBEsol": -19.3, "RPBE": -19.8}}, "activation energy at 400 °C, eV": {"r²SCAN": 2.72, "r²SCAN+rVV10": 2.65, "PBEsol": 2.45, "RPBE": 2.57}, "log₁₀ D₀ at 400 °C, with D₀ in m²/s": {"r²SCAN": -7.8, "r²SCAN+rVV10": -7.8, "PBEsol": -7.8, "RPBE": -7.8}}, "log₁₀ of the permeability, in atoms m⁻¹ s⁻¹": {"under O₂": {"100 °C": {"r²SCAN": -1.0, "r²SCAN+rVV10": 0.3, "PBEsol": -1.2, "RPBE": -7.3}, "400 °C": {"r²SCAN": 7.4, "r²SCAN+rVV10": 8.1, "PBEsol": 7.3, "RPBE": 3.9}, "800 °C": {"r²SCAN": 11.4, "r²SCAN+rVV10": 11.8, "PBEsol": 11.3, "RPBE": 9.2}}, "under H₂O and H₂": {"100 °C": {"r²SCAN": -29.3, "r²SCAN+rVV10": -28.0, "PBEsol": -31.5, "RPBE": -34.1}, "400 °C": {"r²SCAN": -7.1, "r²SCAN+rVV10": -6.4, "PBEsol": -8.3, "RPBE": -9.8}, "800 °C": {"r²SCAN": 3.3, "r²SCAN+rVV10": 3.8, "PBEsol": 2.5, "RPBE": 1.6}}}}, "the lowest form, in r²SCAN": {"form": "The guest is on a site of C, 0.07 Å from its centre. An atom of C (2.9 Å from the guest) lies off the sites, or shares one.", "guest's nearest atoms' distances, Å": {"Zr": [2.38, 2.38, 2.38, 2.46, 2.46, 2.51], "C": [2.86]}, "guest's Bader charge, e": -1.45, "guest's Bader volume, Å³": 12.4, "quanta of the guest's vibrations, meV": [40, 43, 43], "relaxation volume, Å³": 9.6, "strain energy of the fixed cell, eV": 0.04, "atoms around the guest (x y z from it, Å)": "Zr 0.04 2.38 -0.04; Zr -2.38 -0.01 -0.03; Zr 0.03 -0.01 2.38; Zr 0.07 0.04 -2.46; Zr 2.46 0.04 -0.07; Zr -0.25 -2.49 0.25; C 1.21 -2.29 -1.21; C 2.16 -2.34 -0.22; C 0.22 -2.34 -2.16; C -2.31 -0.01 2.31; C 0.04 2.32 2.30; C -2.30 2.32 -0.04; C 2.38 -0.04 2.28; C -2.28 -0.04 -2.38; C 2.39 2.30 -0.05; C 0.05 2.30 -2.39; C -2.40 -2.37 -0.02; C 0.02 -2.37 2.40; C 2.43 0.01 -2.43"}, "the highest saddle for travel in all three dimensions, in r²SCAN": {"on a hop in which": "the guest moves 0.92 Å", "form": "The guest lies 1.75 Å from the nearest site, which is one of C.", "guest's nearest atoms' distances, Å": {"C": [1.93, 2.37, 2.37, 2.37], "Zr": [2.05, 2.05, 2.05, 2.28]}, "guest's Bader charge, e": -1.17, "guest's Bader volume, Å³": 8.0, "quanta of the guest's vibrations across the path, meV": [71, 71], "relaxation volume, Å³": 9.3, "strain energy of the fixed cell, eV": 0.04, "atoms around the guest (x y z from it, Å)": "C -1.11 1.11 -1.11; Zr -1.06 -1.40 -1.06; Zr -1.06 1.06 1.40; Zr 1.40 1.06 -1.06; Zr 1.32 -1.32 1.32; C 1.47 -1.47 -1.12; C 1.47 1.12 1.47; C -1.12 -1.47 1.47"}, "path": {"about": "These hops can be repeated without end, with any steps between forms that differ by under 0.35 Å, which are taken to have no barrier and aren't listed. Energies here are r²SCAN's with the quicker settings, which can be 0.1 eV or more off, over form A, which is the lowest. A form with no energy wasn't fully relaxed in DFT, and its shape may be a learned potential's. A is in none of these hops, so the barrier includes their forms' height over it, and reaching them from A may cost more.", "forms": {"A": {"energy, eV": 0.0, "form": "The guest is on a site of C, 0.07 Å from its centre. An atom of C (2.9 Å from the guest) lies off the sites, or shares one.", "guest's nearest atoms' distances, Å": {"Zr": [2.38, 2.38, 2.38, 2.46, 2.46, 2.51], "C": [2.86]}}, "B": {"energy, eV": null, "form": "The guest lies 1.12 Å from the nearest site, which is one of C.", "guest's nearest atoms' distances, Å": {"C": [1.37]}}, "C": {"energy, eV": null, "form": "The guest lies 2.04 Å from the nearest site, which is one of C.", "guest's nearest atoms' distances, Å": {"Zr": [2.08, 2.08, 2.08, 2.09], "C": [2.29, 2.3, 2.3, 2.3]}}}, "hops": [{"from": "B", "to": "C", "in which": "the guest moves 0.92 Å", "top, eV": 2.82}, {"from": "C", "to": "B", "in which": "the guest moves 0.92 Å", "top, eV": 2.82}, {"from": "B", "to": "B", "in which": "the guest moves 1.28 Å", "top, eV": 2.45}]}, "run_times": ["a perfect crystal, relaxed in r²SCAN in VASP, 4 runs (2 atoms): 39 to 210 s each on 32 vCPUs (AMD EPYC, Intel Xeon).", "a perfect crystal, relaxed in PBEsol in VASP, 3 runs (2 atoms): 47 to 96 s each on 32 vCPUs (AMD EPYC, Intel Xeon).", "a perfect crystal, relaxed in RPBE in VASP, 3 runs (2 atoms): 35 to 82 s each on 32 vCPUs (AMD EPYC, Intel Xeon).", "a perfect crystal, relaxed in r²SCAN+rVV10 in VASP, 3 runs (2 atoms): 68 to 293 s each on 32 vCPUs (AMD EPYC).", "a reference gas, relaxed in r²SCAN in VASP, with its vibrations, 3 runs (2 to 3 atoms): 197 to 478 s each on 16 vCPUs (AMD EPYC).", "a reference gas, relaxed in PBEsol in VASP, with its vibrations, 3 runs (2 to 3 atoms): 195 to 297 s each on 16 vCPUs (AMD EPYC, Intel Xeon).", "a reference gas, relaxed in RPBE in VASP, with its vibrations, 3 runs (2 to 3 atoms): 90 to 297 s each on 16 vCPUs (AMD EPYC, Intel Xeon).", "a reference gas, relaxed in r²SCAN+rVV10 in VASP, with its vibrations, 3 runs (2 to 3 atoms): 550 to 1,077 s each on 16 vCPUs (AMD EPYC).", "single points in r²SCAN and r²SCAN+rVV10 in VASP, with Bader charges by critic2, and r²SCAN's levels on the fine mesh, 3 runs (128 to 129 atoms): 2,266 to 8,037 s each on 32 vCPUs (AMD EPYC).", "a PBEsol single point in VASP, on the coarse mesh, 3 runs (128 to 129 atoms): 794 to 2,188 s each on 16 vCPUs (AMD EPYC, Intel Xeon).", "a RPBE single point in VASP, on the coarse mesh, 3 runs (128 to 129 atoms): 1,194 to 2,743 s each on 16 vCPUs (AMD EPYC, Intel Xeon).", "a search for forms and paths with the learned potential PET-OMat-S 1.0, which only proposes structures (129 atoms): 2,506 s on 8 vCPUs (AMD EPYC).", "a search for forms and paths with the learned potential PET-MAD-S 1.6, which only proposes structures (129 atoms): 2,708 s on 8 vCPUs (Intel Xeon).", "the choice of the next runs, with any further paths from the learned potential PET-OMat-S 1.0, 8 runs: 4 to 153 s each on 4 vCPUs (AMD EPYC, Intel Xeon).", "a r²SCAN single point in VASP, to screen a proposed structure, 29 runs (129 atoms): 663 to 1,611 s each on 16 vCPUs (AMD EPYC, Intel Xeon).", "a r²SCAN relaxation in VASP, with the guest's force constants, 2 runs (129 atoms): 2,776 to 4,097 s each on 32 vCPUs (AMD EPYC, Intel Xeon).", "a r²SCAN search for a saddle in VASP, with the guest's force constants and a descent to its ends, 3 runs (129 atoms): 2,176 to 9,693 s each on 32 vCPUs (AMD EPYC).", "a r²SCAN search for a saddle in VASP, from an elastic band, with the guest's force constants and a descent to its ends (129 atoms): 18,358 s on 32 vCPUs (AMD EPYC).", "PBEsol single points in VASP, with and without spin, 2 runs (129 atoms): 2,216 to 3,079 s each on 16 vCPUs (Intel Xeon)."]}